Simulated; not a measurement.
{"formula": "Al", "space_group": "Im-3m", "property": "lattice thermal conductivity", "of": {"temperature_K": 300}, "method": {"name": "harmonic phonons by finite displacements in r²SCAN", "program": "Our DFT code for the forces and phonopy 4.13 for the interpolation, with our own scripts for the force constants and sums", "known_error": "In our tests of r²SCAN, 11 of 136 crystals with a measured structure had an imaginary mode, and in 7 crystals whose lowest mode was at 20i to 73i cm⁻¹, VASP's lay within 9 cm⁻¹ of it."}, "notes": ["The electrons are smeared by 0.15 eV, which weakens any anomaly that comes from the Fermi surface.", "In a metal an imaginary mode can depend on the functional: in our test on a compound without moments, one of about 70i cm⁻¹ in r²SCAN was a real 75 in PBEsol.", "The k-points can move a metal's low modes far: in our tests a denser mesh raised one by half in one metal, and made a large imaginary one real in another.", "The remaining notes are on the crystal's structure and ground state.", "A real form can lie above another if it is made at high pressure or temperature. DFT can also misrank two forms, as r²SCAN puts rutile above anatase, and hcp Co above bcc."], "caution": "Some of these results are doubtful; see the notes after them.", "structure": {"cell": {"a": 3.189}, "sites": [["Al", "2a", 0, 0, 0]], "relaxed_in": "r²SCAN", "starting_structure": "a calculated one from the Materials Project"}, "values": {"conductivity_W_per_m_K": null}, "ground_state": {"method": "r²SCAN", "program": "our DFT code", "energy_above_hull_meV_per_atom": 114, "magnetic_order": "none"}, "notes_on_the_results": {"notes": ["No conductivity was calculated, since the Boltzmann equation needs every phonon to be real.", "The imaginary modes weren't calculated again with more k-points, although too few can make one where the bands are steep.", "There are imaginary modes at 7 of the 29 wavevectors that were calculated. The lowest calculated mode is 113i cm⁻¹ at N. It moves the atoms mostly across the wavevector. So the crystal, as calculated, would distort at 0 K, unless zero-point motion prevents it. Heat can make such a structure stable, which harmonic phonons can't show.", "The remaining notes are on the crystal's structure and ground state.", "Another structure of this formula, a measured one (COD 9012002) in space group Fm-3m, lies 113 meV per atom below the crystal."]}, "run_times": {"this_property": ["Our DFT code, r²SCAN single point, 4 runs: from 4 s (1 atom, 24×24×24 k-mesh) to 13 s (2 atoms, 6,912 k-points) on 4 vCPUs (AMD EPYC), summing to 29 s.", "Our DFT code, r²SCAN single point, 31 runs: from 11 s (2 atoms, 6,912 k-points) to 37 s (8 atoms, 1,728 k-points) on 16 vCPUs (AMD EPYC), summing to 11 min.", "phonopy, phonon spectrum and thermal properties from given force constants (1 atom): 3 s on 4 vCPUs (AMD EPYC).", "phonopy, phonon density of states from given force constants (1 atom): 17 s on 4 vCPUs (AMD EPYC).", "Together these used 3.0 vCPU-hours."]}}